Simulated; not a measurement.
{"formula": "ZrFe3Ge2", "space_group": "P6_3/mmc", "property": "orbital make-up of the electronic states", "method": {"name": "r²SCAN, with Löwdin's projections of the states", "program": "our DFT code", "known_error": "In our tests on 61 crystals, our DFT code and VASP agreed within 0.05 eV on a centre and 1 point on a share nine times in ten, but another choice of orbitals often changes a share by 10 to 60% of itself, and typically moves a centre by 0.1 eV, or by 0.3 for an early metal's d and 0.7 for a metal's p."}, "notes": ["Our DFT code projects the states on free atoms' orbitals, made orthogonal by Löwdin's method, and our own script averages over energy, so counts and shares are approximate.", "A shell's centre is the mean energy of the middle 80% of its filled states, over all its element's atoms, and its marks are the means around their 10% and 90% points. Its count includes its share of the bonds, so a formally empty shell has one too.", "Energies are from the Fermi level, and states are counted down to −12 eV, or −17 for Zr 4d, Ge 4s and Ge 4p. A shell may have gaps between its marks, so its centre is a mean and needn't be a level. Weight in a distant band can pull a mark far out, and the centre too.", "Densities of states are of both spins, and are converged to about 5%, except beside narrow peaks and in dips. Those at the Fermi level are averaged over about 0.1 eV, so beside a steep edge they take in its tail.", "The rest of the states lies in shells that aren't named, such as most elements' outer s, or in no orbital, as between the atoms. Most metals' empty p shells aren't projected on, so their neighbours' counts and shares take in part of that weight.", "The remaining notes are on the crystal's structure and ground state.", "r²SCAN puts the magnetic metals Cr, Fe and Co too low in energy beside many of their compounds, so one that has been made can seem unstable, most of all where that element is among its competing phases.", "r²SCAN can give a metal moments that are too large, or that the real one lacks, and can choose the wrong order."], "values": {"filled_shells": {"Zr 4d": {"electrons_per_atom": 3.2, "centre_eV": -2.33, "lower_mark_eV": -6.6, "upper_mark_eV": -0.4}, "Fe 3d": {"electrons_per_atom": 6.8, "centre_eV": -2.65, "lower_mark_eV": -4.7, "upper_mark_eV": -0.8}, "Ge 4s": {"electrons_per_atom": 1.4, "centre_eV": -9.66, "lower_mark_eV": -11.0, "upper_mark_eV": -5.6}, "Ge 4p": {"electrons_per_atom": 3.2, "centre_eV": -3.86, "lower_mark_eV": -6.0, "upper_mark_eV": -1.4}}, "states_at_the_fermi_level_per_eV_per_atom": 0.58, "mean_states_per_eV_per_atom_in_ranges_from_the_fermi_level": {"−1.5 to 0 eV": 0.78, "−0.3 to 0 eV": 0.71, "0 to 0.3 eV": 0.46, "0 to 1.5 eV": 0.62}, "shares_at_the_fermi_level_percent": {"Fe 3d": 62, "Zr 4d": 19, "Ge 4p": 12, "Ge 4s": 1, "the rest": 7}, "states_at_the_fermi_level_per_eV_per_atom_of_its_element": {"Zr 4d": 0.65, "Fe 3d": 0.72, "Ge 4s": 0.024, "Ge 4p": 0.21}}, "structure": {"cell": {"a": 4.002, "c": 12.622}, "sites": [["Zr", "2b", 0, 0, 0.25], ["Fe", "2a", 0, 0, 0], ["Fe", "4f", "1/3", "2/3", 0.0753], ["Ge", "4f", "1/3", "2/3", 0.6214]], "relaxed_in": "r²SCAN", "starting_structure": "a calculated one from the Alexandria database"}, "ground_state": {"method": "r²SCAN", "program": "our DFT code", "energy_above_hull_meV_per_atom": 38, "magnetic_order": "antiferromagnetic"}, "notes_on_the_results": {"notes": ["Within 1.5 eV of the Fermi level the density of states, per eV and atom and averaged over about 0.1 eV, is highest (1.45) at +1.45 eV. Within 1.5 eV of the Fermi level it is lowest (0.32) at +1.05 eV."]}, "run_times": {"this_property": ["Our DFT code, r²SCAN single point with density of states (12 atoms, 300 k-points, 2,166-point k-mesh for the density of states, spin-polarised): 38 s on 16 vCPUs (AMD EPYC)."]}}